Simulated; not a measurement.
{"formula": "CaPd4P3", "space_group": "P4/mmm", "property": "orbital make-up of the electronic states", "method": {"name": "r²SCAN, with Löwdin's projections of the states", "program": "our DFT code", "known_error": "In our tests on 61 crystals, our DFT code and VASP agreed within 0.05 eV on a centre and 1 point on a share nine times in ten, but another choice of orbitals often changes a share by 10 to 60% of itself, and typically moves a centre by 0.1 eV, or by 0.3 for an early metal's d and 0.7 for a metal's p."}, "notes": ["Our DFT code projects the states on free atoms' orbitals, made orthogonal by Löwdin's method, and our own script averages over energy, so counts and shares are approximate.", "A shell's centre is the mean energy of the middle 80% of its filled states, over all its element's atoms, and its marks are the means around their 10% and 90% points. Its count includes its share of the bonds, so a formally empty shell has one too.", "Energies are from the Fermi level, and states are counted down to −12 eV, or −17 for P 3p. A shell may have gaps between its marks, so its centre is a mean and needn't be a level. Weight in a distant band can pull a mark far out, and the centre too.", "Densities of states are of both spins, and are converged to about 5%, except beside narrow peaks and in dips. Those at the Fermi level are averaged over about 0.1 eV, so beside a steep edge they take in its tail.", "The rest of the states lies in shells that aren't named, such as most elements' outer s, or in no orbital, as between the atoms. Most metals' empty p shells aren't projected on, so their neighbours' counts and shares take in part of that weight.", "The empty d shell of Ca is projected on for the shares, and not for the counts.", "The d shell of Ca is wide enough to take in part of the neighbours' states, so its weight at the Fermi level can be too high."], "values": {"filled_shells": {"Pd 4d": {"electrons_per_atom": 9.2, "centre_eV": -3.66, "lower_mark_eV": -5.8, "upper_mark_eV": -1.6}, "P 3p": {"electrons_per_atom": 3.7, "centre_eV": -4.82, "lower_mark_eV": -7.2, "upper_mark_eV": -0.8}}, "states_at_the_fermi_level_per_eV_per_atom": 0.5, "mean_states_per_eV_per_atom_in_ranges_from_the_fermi_level": {"−1.5 to 0 eV": 0.48, "−0.3 to 0 eV": 0.55, "0 to 0.3 eV": 0.41, "0 to 1.5 eV": 0.34}, "shares_at_the_fermi_level_percent": {"Pd 4d": 43, "P 3p": 36, "Ca 3d": 8, "the rest": 13}, "states_at_the_fermi_level_per_eV_per_atom_of_its_element": {"Ca 3d": 0.32, "Pd 4d": 0.42, "P 3p": 0.48}}, "structure": {"cell": {"a": 4.115, "c": 7.63}, "sites": [["Ca", "1a", 0, 0, 0], ["Pd", "4i", 0, 0.5, 0.3154], ["P", "1b", 0, 0, 0.5], ["P", "2h", 0.5, 0.5, 0.1426]], "relaxed_in": "r²SCAN", "starting_structure": "a calculated one from the Alexandria database"}, "ground_state": {"method": "r²SCAN", "program": "our DFT code", "energy_above_hull_meV_per_atom": 39, "magnetic_order": "none"}, "notes_on_the_results": {"notes": ["Within 1.5 eV of the Fermi level the density of states, per eV and atom and averaged over about 0.1 eV, is highest (0.62) at −0.50 eV. Within 1.5 eV of the Fermi level it is lowest (0.27) at +1.30 eV."]}, "run_times": {"this_property": ["Our DFT code, r²SCAN single point with density of states, 2 runs (8 atoms, 405 k-points, 2,304-point k-mesh for the density of states): 11 to 12 s each on 16 vCPUs (AMD EPYC).", "Of these, the runs added for the analysis of the shells (methods run: r²SCAN) used 3.2 vCPU-minutes.", "Of these, the runs added for the analysis of the Fermi level (methods run: r²SCAN) used 2.9 vCPU-minutes.", "A calculation may also rest on runs that weren't added for it."]}}